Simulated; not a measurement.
{"formula": "K2NaInBr6", "space_group": "P2_1/c", "property": "refractive index and optical absorption", "method": {"name": "r²SCAN+rVV10 by independent particles, moved to HSE06's gap, without excitons, local fields, phonons or spin–orbit coupling", "program": "dft", "known_error": "In our tests on 54 crystals with direct gaps over 1.2 eV, it missed the refractive index measured below the gap by 3% on average, while Abbe numbers were about a quarter too high, and absorption near the edge was often only half the measured."}, "notes": ["The onsets share the error of HSE06's gap. In our tests on 31 oxides and halides of Zn, Cd, Ga, In, Ge, Sn or Sb, HSE06's gap was nearly always narrower than the measured one, by 0.55 eV on average.", "The remaining notes are on the crystal's structure and ground state.", "The gap of a halide in r²SCAN+rVV10 is typically 25 to 35% too narrow, by our tests."], "caution": "Some of these results are doubtful; see the notes after them.", "structure": {"cell": {"a": 7.347, "b": 7.845, "c": 12.915, "beta": 124.24}, "sites": [["K", "4e", 0.2196, 0.0862, 0.7513], ["Na", "2a", 0, 0, 0], ["In", "2d", 0.5, 0, 0.5], ["Br", "4e", 0.1482, 0.1812, 0.4504], ["Br", "4e", 0.2752, 0.7054, 0.4517], ["Br", "4e", 0.3621, 0.0186, 0.2594]], "relaxed_in": "r²SCAN+rVV10", "starting_structure": "a calculated one from the Alexandria database"}, "values": {"refractive_index_at_long_wavelengths": 1.8, "electronic_permittivity": 3.24, "refractive_index_at_589_nm": 1.85, "birefringence_at_long_wavelengths": 0.002, "birefringence_at_589_nm": 0.003, "abbe_number": 24, "onset_of_direct_absorption_at_1_per_μm_eV": 3.92, "onset_above_band_gap_eV": 0.1, "onset_of_direct_absorption_at_10_per_μm_eV": 4.23, "direct_absorption_at_589_nm_per_μm": 0, "efficiency_of_an_ideal_solar_cell_0.5_μm_thick_by_direct_absorption_percent": 0.1}, "ground_state": {"method": "r²SCAN+rVV10", "program": "dft", "energy_above_hull_meV_per_atom": 0, "magnetic_order": "none"}, "notes_on_the_results": {"notes": ["Every transition is moved up by 0.66 eV, which makes the least direct gap 3.90 eV, as in HSE06. The band gap in HSE06 is 3.83 eV, and without phonons nothing is absorbed between the two.", "The transition across r²SCAN+rVV10's least direct gap, at Γ, is allowed: its Kane energy 2|p|²/m is 1.40 eV, as a mean over polarisations. That is summed over the 2 transitions within about 0.03 eV of the lowest. Another strong transition lies only 0.05 eV higher, and isn't counted.", "The polarisations' onsets lie close together: their spread, from where one reaches 1 per μm to where all do, is 0.03 eV.", "Up to 11 eV, the mean ε₂, smoothed by 0.1 eV, has peaks of 1.9 at 4.6 eV, 4.5 at 6.6 eV, 5.0 at 8.0 eV and 4.9 at 9.6 eV.", "Spin–orbit coupling, which is left out, narrows the least direct gap by 0.17 eV, and may move the onsets by as much.", "The remaining notes are on the crystal's structure and ground state.", "An estimate puts this formula's other structure higher. It rests on a stored DFT result in the DFT code's r²SCAN, shifted by a fit to the scale of the DFT code's r²SCAN+rVV10. Only the shift depends on a structure that a learned potential relaxed."]}, "run_times": {"this_property": ["HSE06 single point with band energies (20 atoms, 8 k-points, bands at 5 k-points): 39 s on 16 vCPUs (Intel Xeon).", "r²SCAN+rVV10 single point with independent-particle optics (20 atoms, 36 k-points, 189 bands, k·p interpolation between the k-points): 48 s on 16 vCPUs (Intel Xeon).", "r²SCAN+rVV10 single point with independent-particle optics (20 atoms, 36 k-points, 1 k-point for the optics, 45 empty bands): 21 s on 16 vCPUs (Intel Xeon).", "Together these used 29 vCPU-minutes."]}}